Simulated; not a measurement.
{"formula": "K3NaPu2O9", "space_group": "P-3m1", "property": "electric field gradients and quadrupole couplings", "method": {"name": "r²SCAN+U (U = 1 eV on Pu)", "program": "dft", "known_error": "In our tests on 74 crystals, none a known magnet or with a U, 83 quadrupole couplings lay typically 10% from the measured ones, but small ones can be far off, and in four salts with nearly degenerate d orbitals Fe's Mössbauer splittings were mostly 1.6 to 3 times too large."}, "notes": ["The gradients are for atoms at rest. Vzz is the tensor's principal value of largest size. A coupling is the size of eQVzz/h, for the isotope's tabulated quadrupole moment Q (Stone, IAEA, INDC(NDS)-0833, 2021). A site's number counts its element's sites in the structure's order.", "Spin–orbit coupling is left out, which can move the gradients at and beside Pu. In our tests it moved some heavy elements' by next to nothing, and Bi's in Bi₂Se₃ by over half.", "The gradients are those of the magnetic state, whose order, uneven filling of the orbitals or slight distortion can give a site a gradient or an asymmetry that the structure's symmetry forbids. Where it makes a site's atoms differ, the largest is given. An NQR line leaves out the hyperfine field of that order, which would split it.", "The remaining notes are on the crystal's structure and ground state.", "With spin–orbit coupling a gap in r²SCAN+U is usually too narrow, so it needn't be nearer the real one than the gap without.", "r²SCAN+U can choose the wrong magnetic order, or give one to a crystal that really has none."], "caution": "The crystal's structure or ground state is in some doubt; see the notes after the results.", "values": {"sites": {"K1": {"Vzz_1e21_V_per_m2": -0.43, "asymmetry": 0.0, "isotope": "39K", "quadrupole_coupling_size_MHz": 0.631, "highest_NQR_line_MHz": 0.316}, "K2": {"Vzz_1e21_V_per_m2": 0.183, "asymmetry": 0.0, "isotope": "39K", "quadrupole_coupling_size_MHz": 0.266, "highest_NQR_line_MHz": 0.133}, "Na": {"Vzz_1e21_V_per_m2": -0.173, "asymmetry": 0.0, "Vzz_axis": "along c", "isotope": "23Na", "quadrupole_coupling_size_MHz": 0.436, "highest_NQR_line_MHz": 0.218}, "Pu": {"Vzz_1e21_V_per_m2": null}, "O1": {"Vzz_1e21_V_per_m2": 7.92, "asymmetry": 0.05, "isotope": "17O", "quadrupole_coupling_size_MHz": 4.9, "highest_NQR_line_MHz": 1.47}, "O2": {"Vzz_1e21_V_per_m2": 4.63, "asymmetry": 0.07, "isotope": "17O", "quadrupole_coupling_size_MHz": 2.87, "highest_NQR_line_MHz": 0.859}}}, "structure": {"cell": {"a": 5.977, "c": 7.397}, "sites": [["K", "1a", 0, 0, 0], ["K", "2d", "1/3", "2/3", 0.3503], ["Na", "1b", 0, 0, 0.5], ["Pu", "2d", "1/3", "2/3", 0.837], ["O", "3e", 0.5, 0, 0], ["O", "6i", 0.1818, 0.8182, 0.6896]], "relaxed_in": "r²SCAN+U (U = 1 eV on Pu)", "starting_structure": "a calculated one from the Alexandria database"}, "ground_state": {"method": "r²SCAN+U", "program": "dft", "energy_above_hull_meV_per_atom": 70, "magnetic_order": "antiferromagnetic"}, "notes_on_the_results": {"notes": ["In 10²¹ V/m², Vzz comes out as +17.3 (asymmetry 0.00) at Pu. That isn't given as a value, since the f shell may be partly filled, and this calculation can't be relied on for which of its orbitals are filled.", "The remaining notes are on the crystal's structure and ground state.", "The ground state's moments on plutonium are the spins alone, without the orbital moments that spin–orbit coupling brings. The real moments on plutonium, and their order, may be quite different, or they may vanish.", "The electrons with a U may settle in several states, and this is the lowest that a search found in this cell."]}, "run_times": {"this_property": ["r²SCAN+U single point with electric field gradients (15 atoms, 240 k-points, spin-polarised): 33 s on 16 vCPUs (Intel Xeon)."]}}